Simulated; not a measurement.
{"formula": "Tl2SbSe3", "space_group": "C2/m", "property": "optical response and colour of a metal", "method": {"name": "r²SCAN+rVV10", "program": "dft", "known_error": "In our tests on 21 metals, its reflectance near 633 nm missed the measured one by 4 percentage points in the median, but by 19 to 28 in copper, TiN and AuAl₂, and in an earlier test by 38 in VN."}, "notes": ["The spectrum is that of independent particles, without local fields or spin–orbit coupling. The free electrons' damping isn't calculated, but taken as 0.1 eV. The transitions between bands are smeared by 0.1 eV, and their lifetimes, which would smooth peaks and dips, are left out.", "A reflectance is a flat surface's at normal incidence, and the colour is that of its mirror reflection in daylight. They and ε are means over polarisations. The film is free-standing and has that mean ε, and the sunlight is AM1.5G. The sphere is far smaller than the wavelength, and a value for a range is a mean over photon energy."], "caution": "Some of these results are doubtful; see the notes after them.", "structure": {"cell": {"a": 7.172, "b": 12.399, "c": 7.905, "beta": 107.68}, "sites": [["Tl", "2a", 0, 0, 0], ["Tl", "2d", 0, 0.5, 0.5], ["Tl", "4g", 0, 0.333, 0], ["Sb", "4h", 0, 0.1669, 0.5], ["Se", "4i", 0.2386, 0, 0.7166], ["Se", "8j", 0.2389, 0.3335, 0.7154]], "relaxed_in": "r²SCAN+rVV10", "starting_structure": "a calculated one from the Alexandria database"}, "values": {"unscreened_plasma_energy_of_free_electrons_eV": null, "polarisation_of_plasmon_and_onset": "none, as they are those of the mean ε", "lowest_plasmon_eV": null, "interband_onset_eV": 0.35, "reflectance_percent": {"450 nm": 57, "550 nm": 54, "633 nm": 49, "650 nm": 48}, "permittivity_at_633_nm": {"ε1": 22, "ε2": 18}, "interband_ε2": {"0.5 eV": 5.5, "0.75 eV": 35, "1 eV": 15, "1.25 eV": 11, "1.5 eV": 11, "2 eV": 19, "3 eV": 24, "5 eV": 4.9}, "colour_CIELAB": {"L*": 78, "a*": -2, "b*": -4, "C*": 4}, "sunlight_absorbed_by_an_opaque_piece_percent": 50, "daylight_through_a_10_nm_film_percent": 16, "width_of_hyperbolic_range_eV": 0.0, "absorption_of_a_small_sphere_in_water_um2_per_um3": {"400 to 700 nm": 7.8, "700 to 1350 nm": 3.1}, "mean_interband_ε2_from_800_to_2500_nm": 16}, "ground_state": {"method": "r²SCAN+rVV10", "program": "dft", "energy_above_hull_meV_per_atom": 21, "magnetic_order": "none"}, "notes_on_the_results": {"notes": ["In this method it is a semimetal, whose few free carriers depend on how the Fermi level is smeared. Their plasma energy comes out about 0.4 eV, which is too rough to count as a value, and the plasmon gets none either.", "Up to 8 eV, the mean ε₂ of the transitions between bands has local peaks of 35 at 0.8 eV and 29 at 2.6 eV. It first reaches 1 at 0.35 eV.", "The absorption of a small sphere of it in water has no strong, clear peak between 0.5 and 5 eV, but rises to 108 μm² per μm³ by 5 eV. The sphere's plasmon needs ε₁ near −3.5 and a small ε₂.", "From 6.98 eV to 7.45 eV, ε₁ is negative for one polarisation and positive for another, and that is the widest of several such stretches. But to count as hyperbolic it has to be larger in size than ε₂ in both, and no such range is 0.05 eV wide. Within that stretch it comes nearest at 7.14 eV, where ε is −0.28 + 3.1i nearly perpendicular to the ab plane and 0.27 + 3.0i at 8° from a.", "The remaining notes are on the crystal's structure and ground state.", "The ground state's bands, in r²SCAN+rVV10, touch or overlap only slightly, and that functional can close a real gap."]}, "run_times": {"this_property": ["r²SCAN+rVV10 single point with independent-particle optics (12 atoms, 100 k-points, 181 bands, k·p interpolation between the k-points): 47 s on 16 vCPUs (Intel Xeon)."]}}